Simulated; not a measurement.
{"formula": "Mg4Ta2O9", "space_group": "P-3c1", "property": "relaxed structure and ground state", "method": {"name": "LDA", "program": "dft", "in_general": "The crystal is relaxed with density functional theory in a plane-wave PAW code, using LDA, the local density approximation, with spin. DFT starts from a learned potential's guess (PET-MAD or PET-OMat) where that lies near the starting structure, and from the starting structure too where the guess goes far. A few collinear magnetic orders are tried wherever a moment survives, and the relaxation keeps the starting symmetry unless such an order lowers it. All this is at 0 K, for perfectly ordered crystals, without zero-point energy, spin–orbit coupling, a Hubbard U or long-range dispersion forces.", "caveats": ["Its PAW files were made for PBE, and in tests two programs' LDA formation energies typically differed by 0.01 eV per atom, and by 0.02 in oxides."]}, "values": {"volume_Å3_per_atom": 10.43, "density_g_per_cm3": 6.4, "formation_energy_eV_per_atom": -3.162, "band_gap_eV": 4.29, "least_direct_gap_eV": 4.29, "magnetic_order": "none"}, "structure": {"cell": {"a": 5.104, "c": 13.863}, "sites": [["Mg", "4d", "1/3", "2/3", 0.0164], ["Mg", "4d", "1/3", "2/3", 0.3097], ["Ta", "4c", 0, 0, 0.1424], ["O", "6f", 0.289, 0, 0.25], ["O", "12g", 0.0293, 0.3489, 0.9156]], "relaxed_in": "LDA", "starting_structure": "a measured one from the Crystallography Open Database", "before_relaxation": {"space_group": "P-3c1", "cell": {"a": 5.165, "c": 14.046}, "sites": [["Mg", "4d", "1/3", "2/3", 0.0164], ["Mg", "4d", "1/3", "2/3", 0.3085], ["Ta", "4c", 0, 0, 0.1426], ["O", "6f", 0.29, 0, 0.25], ["O", "12g", 0.033, 0.351, 0.914]]}}, "measured": ["Measured at an unlisted temperature: a = 5.165 Å and c = 14.046 Å (Halle and Müller-Buschbaum, Zeitschrift für anorganische und allgemeine Chemie, 1988; COD 2002422). The relaxed volume is 3.6% smaller. In the measured cell, the relaxed fractional coordinates put every atom within 0.03 Å of its measured place."], "notes_on_the_results": {"notes": ["Relaxed Mg₄Ta₂O₉: space group P-3c1, 30 atoms in the primitive cell, 10.43 Å³ per atom, 6.40 g/cm³", "Neighbours: Mg1 has 6 O (3 at 2.04 and 3 at 2.11 Å) [MgO₆ octahedron, angles 81 to 100°]. Mg2 has 6 O (3 at 2.00 and 3 at 2.16 Å) [MgO₆ octahedron, angles 79 to 104°]. Ta has 6 O (3 at 1.89 and 3 at 2.10 Å) [TaO₆ octahedron, uneven bonds, angles 75 to 103°]. O1 has 2 Mg at 2.00 Å and 2 Ta at 2.10 Å. O2 has 1 Ta at 1.89 Å and 3 Mg (1 at 2.04, 1 at 2.11 and 1 at 2.16 Å). The shortest Mg–Mg distance is 2.87 Å, Ta–Ta 2.98 Å and Mg–Ta 3.02 Å.", "Formation energy: −3.162 eV per atom, from hcp Mg (space group P6_3/mmc), bcc Ta (space group Im-3m) and O₂ molecules.", "Magnetism: no moments survive from a start with parallel spins.", "Band gap (LDA): 4.29 eV, direct, at Γ. The valence bands are as high at K, to within 0.01 eV."]}, "run_times": {"this_calculation": ["LDA single point, 2 runs (30 atoms): 8 s (36 k-points, spin-polarised) and 9 s (144 k-points) on 4 vCPUs (AMD EPYC).", "LDA relaxation (30 atoms, 36 k-points, 7 steps): 24 s on 4 vCPUs (AMD EPYC).", "LDA single point with band energies (30 atoms, 36 k-points, bands at 49 k-points): 7 s on 16 vCPUs (AMD EPYC).", "LDA single point with band energies (30 atoms, 36 k-points, bands at 16 k-points): 7 s on 4 vCPUs (AMD EPYC).", "Together these used 5.1 vCPU-minutes."]}}